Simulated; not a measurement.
{"formula": "Ni3In2Se2", "space_group": "R-3m", "property": "phonon-limited electrical resistivity", "method": {"name": "Harmonic phonons and their coupling to the electrons by linear response in r²SCAN, without spin–orbit coupling, and then the Boltzmann equation, whose result our own script scales to the converged plasma energy", "program": "dft", "known_error": "In our tests it gave 0.35 to 1.6 times the measured resistivities of 37 compounds, and typically 0.85 times."}, "notes": ["The mesh of phonons stands for a supercell 13 Å wide. The electrons' smearing of 0.4 eV, with which the phonons were calculated, can hide a weak charge-density wave. For the sums over the Fermi surface, the phonons and their coupling were interpolated onto a much denser mesh.", "The resistivity that is given without an axis is the inverse of the conductivity's mean over directions, the mean free path is a mean too, and the plasma energy a root mean square.", "Spin fluctuations are left out, and if they are strong here they would add to the resistivity.", "In our tests on 20 superconductors, λ in r²SCAN was typically 1.5 times the value inferred from experiment."], "structure": {"cell": {"a": 5.421, "c": 14.148}, "sites": [["Ni", "9d", 0.5, 0, 0.5], ["In", "3a", 0, 0, 0], ["In", "3b", 0, 0, 0.5], ["Se", "6c", 0, 0, 0.2825]], "relaxed_in": "r²SCAN", "starting_structure": "a calculated one from the Materials Project"}, "values": {"resistivity_300K_microohm_cm": 37, "resistivity_by_axis_300K_microohm_cm": {"a": 31, "c": 58}, "resistivity_rise_300K_percent_per_K": 0.36, "resistivity_77K_microohm_cm": 6.6, "resistivity_of_8nm_wire_along_best_of_three_axes_300K_microohm_cm": 50, "current_weighted_mean_free_path_300K_nm": 5.7, "drude_lifetime_300K_fs": 13, "electronic_thermal_conductivity_by_wiedemann_franz_300K_W_per_m_K": 20, "plasma_energy_eV": 3.2, "plasma_energy_by_axis_eV": {"a": 3.5, "c": 2.5}, "root_mean_square_fermi_speed_1e6_m_per_s": 0.35, "states_of_both_spins_at_fermi_level_per_eV_per_atom": 0.54, "electron_phonon_coupling_lambda": 0.32, "transport_electron_phonon_coupling": 0.33, "phonon_energy_below_which_half_of_the_transport_coupling_lies_meV": 12, "phonon_energy_below_which_half_of_the_resistivity_at_77K_lies_meV": 10}, "ground_state": {"method": "r²SCAN", "program": "dft", "energy_above_hull_meV_per_atom": 27, "magnetic_order": "none"}, "notes_on_the_results": {"notes": ["In μΩ cm, the resistivity is 1207 times the transport coupling, λ_tr, over the square of the plasma energy in eV, times 0.96 for how fully 300 K excites the phonons, and times 0.96 for the rest: the current favours the states that scatter least, and the bands change within kT of the Fermi level. The rise with temperature and the value at 77 K are by Ziman's formula, which at 77 K lay 10 to 80% above the full Boltzmann equation in our tests.", "The wire is a square one along a, the best of three directions at right angles, whose walls scatter every electron diffusely. Wires in other directions may differ: in our two tests on cubic metals, they gave up to 7% more in NiAl, and about twice as much in ReO₃.", "The mean free path isn't scaled to the converged plasma energy, and its convergence with the mesh for the Fermi surface wasn't checked. With an eighth of the points on the mesh for the Fermi surface, the resistivity comes out 2% higher, and changes by up to 2% along single directions, and the wire's differs by 2%. The full mesh's density of states is within 3% of the converged one. The phonons' own mesh wasn't refined. At q = (0, 0, 1.5) and q = (0.5, 0, 0.5) in the reciprocal axes of the cell that is given, where a distortion would double the primitive cell, the phonons are merely interpolated, so an instability there could be missed."]}, "run_times": {"this_property": ["r²SCAN single point, 2 runs (7 atoms): 7 s (108 k-points) and 15 s (9×9×9 k-mesh) on 4 vCPUs (AMD EPYC).", "r²SCAN relaxation (7 atoms, 7×7×7 k-mesh, 2 steps): 13 s on 4 vCPUs (AMD EPYC).", "r²SCAN DFPT electron–phonon coupling with its ground state, Boltzmann resistivity and Eliashberg equations (7 atoms, 128 k-points, 16-point q-mesh, 3,456-point fine k- and q-mesh): 33 min on 60 vCPUs (Intel Xeon).", "Together these used 33 vCPU-hours."]}}